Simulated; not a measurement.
{"formula": "RbMnIO6", "space_group": "P312", "property": "magnetocrystalline anisotropy and orbital moments", "method": {"name": "r²SCAN with spin–orbit coupling, in the projected form, by second variation", "program": "dft", "known_error": "On insulators with first-row d³ or high-spin d⁵ ions in our tests, it missed the measured anisotropy by up to 0.35 meV per magnetic atom. On eight of those in the DFT code, second variation missed by up to 0.13 meV, which was half of that crystal's measured value, and gave the wrong sign for one with a tiny anisotropy. r²SCAN has no unique form for spins that can tilt. On 60 random magnets with small cells, in the DFT code but with older PAW data and coarser k-meshes, the spin–orbit part in its multicollinear form, which we trust less, differed from the projected form's by a median of 21%, and had the other sign for 6. In the projected form, second variation came within 10% of self-consistent runs for 56 of the 58 of those that had both."}, "notes": ["These values belong to the calculated collinear order, which may well not be the real one, and another order would have others.", "The anisotropy is for 0 K, and includes the dipolar energy. We haven't tested the orbital moments against measurements.", "The remaining notes are on the crystal's structure and ground state.", "r²SCAN can choose the wrong magnetic order, or give one to a crystal that really has none."], "caution": "The crystal's structure or ground state is in some doubt; see the notes after the results.", "structure": {"cell": {"a": 5.033, "c": 6.413}, "sites": [["Rb", "1a", 0, 0, 0], ["Mn", "1d", "1/3", "2/3", 0.5], ["I", "1f", "2/3", "1/3", 0.5], ["O", "6l", 0.3813, 0.0019, 0.6654]], "relaxed_in": "r²SCAN", "starting_structure": "a calculated one, made by putting other elements into a structure from the Materials Project or the Crystallography Open Database and relaxing it with the learned potential PET-OMat"}, "values": {"anisotropy_constant_MJ_per_m3": 0.088, "anisotropy_energy_meV_per_magnetic_atom": 0.078, "easy_axis": "[0.03 0 1]", "hard_axis": "[120]", "direction_is_clear_of_the_known_error": false, "orbital_moments_μB": {"spins along [0.03 0 1]": {"Mn": -0.015}, "spins along [1 0 −0.02]": {"Mn": -0.014}}}, "ground_state": {"method": "r²SCAN", "program": "dft", "energy_above_hull_meV_per_atom": 0, "magnetic_order": "antiferromagnetic"}, "notes_on_the_results": {"notes": ["In the calculated order, spins are opposed in 2/3 of the Mn–Mn pairs at 5.03 Å and in none at 6.41 Å. The real crystal's pattern can be another.", "Spin–orbit coupling is added to the collinear state by second variation. In r²SCAN the spin moments within atomic spheres are Mn ±2.48 μB. Without spin–orbit coupling, and on a rough k-mesh, the gap is about 2.5 eV.", "The easiest direction comes out as [0.03 0 1]. Spins along [1 0 −0.02] cost 0.078 meV per magnetic atom more, and along [120], the hardest, 0.099. The barrier between the first two is K = 0.088 MJ/m³. In our tests on insulators semilocal functionals have missed by as much as this K, so which direction is easiest is in some doubt. The order has less symmetry than the crystal, and this is for the domain whose spins are reversed by the shortest step along [110] and kept by that along a.", "In meV per magnetic atom, the energy along [1 0 −0.02] less that along [0.03 0 1] is made of +0.080 from spin–orbit coupling in second variation and −0.002 from the dipolar fields between the atoms (without a sample's shape). Half the change in each element's spin–orbit energy is Rb −0.002, Mn +0.048, I +0.026, O +0.009. That splits what two elements cause together equally between them, and would add up to the first part if second order were exact.", "Orbital moments are means over a site's atoms, projected on orthogonalised (Löwdin) atomic orbitals, in second variation, and positive where parallel to the atom's spin.", "The dipolar part is summed over the spin density of the run without spin–orbit coupling. It leaves out each atom's field on itself, taking an atom to be all the points that lie nearest to it. With touching spheres as the atoms, it would be +0.000 meV per magnetic atom, in place of −0.002.", "In its projected form, r²SCAN sees the spin density only along the direction that is being tested, so a tilt of the spins away from that direction has no exchange field.", "The finest k-mesh has 320 points, with a smearing of 0.05 eV. The directions are compared by their free energies at that smearing. The PAW data and the cutoff, of 594 eV, are the defaults of the DFT code.", "The remaining notes are on the crystal's structure and ground state.", "Without a U, the gap in r²SCAN of a compound with moments on an open d shell can be several times too narrow."]}, "run_times": {"this_property": ["r²SCAN single point (18 atoms, 40 k-points, spin-polarised): 17 s on 4 vCPUs (Intel Xeon).", "NumPy and SciPy, dipolar sum over the spin density: 8 s on 4 vCPUs (Intel Xeon).", "r²SCAN single point with force-theorem magnetic anisotropy, continued from the converged state, 2 runs (18 atoms, 40 k-points, spin-polarised): 87 s and 4.6 min (320-point k-mesh for the non-self-consistent bands) on 4 vCPUs (Intel Xeon).", "Together these used 26 vCPU-minutes."]}}